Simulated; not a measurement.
{"formula": "BaAu2Te2", "space_group": "I4_1/amd", "property": "spin–orbit splittings at the band edges", "method": {"name": "r²SCAN with spin–orbit coupling", "program": "dft", "known_error": "In our tests on 11 semiconductors with no atom heavier than tellurium, r²SCAN's split-off energies were typically 5% under the measured ones (in Carrier and Wei, arXiv:cond-mat/0403409), while its gaps are usually too narrow, and its spin splittings have had only one test against measurement (Sakano et al., arXiv:1205.3005)."}, "notes": ["The bands, and so the gap, were made self-consistent with spin–orbit coupling, with no atom moved.", "The crystal has an inversion, which with time reversal keeps every level twofold, so no band's spins are split.", "Coordinates of k are in the reciprocal axes of the conventional cell.", "The remaining notes are on the crystal's structure and ground state.", "The gap in r²SCAN+rVV10 is typically 20 to 30% too narrow, by our tests."], "caution": "The crystal's structure or ground state is in some doubt; see the notes after the results.", "structure": {"origin_choice": 2, "cell": {"a": 6.929, "c": 14.36}, "sites": [["Ba", "4a", 0, 0.75, 0.125], ["Au", "8d", 0, 0, 0.5], ["Te", "8e", 0, 0.25, 0.1164]], "relaxed_in": "r²SCAN+rVV10", "starting_structure": "a guess, made by putting other elements into another crystal's structure, and relaxing or resizing it with learned potentials"}, "values": {"r²SCAN_gap_without_the_coupling_eV": 1.3, "r²SCAN_gap_with_the_coupling_eV": 1.22, "valence_top_at": "zone-boundary point k = (0, 0, 1)", "conduction_bottom_at": "zone-boundary point k = (0, 0, 1)", "valence_spin_splitting_meV": 0, "valence_spin_splitting_coefficient_α_eV_Å": 0, "conduction_spin_splitting_meV": 0, "conduction_spin_splitting_coefficient_α_eV_Å": 0}, "ground_state": {"method": "r²SCAN+rVV10", "program": "dft", "energy_above_hull_meV_per_atom": 101, "magnetic_order": "none"}, "notes_on_the_results": {"notes": ["Without the coupling, neither edge is a threefold level that lies clear of the other bands, so no split-off energy is given.", "The remaining notes are on the crystal's structure and ground state.", "Another structure of this formula, one built by analogy with a form of BaAg₂Te₂, in space group Pnma, lies 49 meV per atom below the crystal."]}, "run_times": {"this_property": ["r²SCAN single point, 2 runs (10 atoms): 9 s (32 k-points) and 13 s (147 k-points) on 4 vCPUs (AMD EPYC).", "r²SCAN single point with band energies, 2 runs (10 atoms, 32 k-points): 13 s (bands at 14 k-points) and 22 s (bands at 41 k-points) on 4 vCPUs (AMD EPYC).", "r²SCAN+SOC single point with band energies (10 atoms, 32 k-points, with a search for the band edges over many further k-points): 16 s on 16 vCPUs (AMD EPYC).", "Together these used 8.1 vCPU-minutes."]}}